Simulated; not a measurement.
{"formula": "C9H7AgN2", "space_group": "P2_1", "property": "band gap under pressure", "method": {"name": "r²SCAN+rVV10, from cells of slightly less and more volume with the shape and atoms relaxed, at 0 K", "program": "dft", "known_error": "In our tests of r²SCAN on nine mostly stiff crystals without moments, the gap's dE/d ln V was on average 1.0 eV from the measured one and its dE/dP 7 meV per GPa, though a soft crystal's error per GPa can be many times that."}, "notes": ["Its molecules, chains or layers are only weakly bound to one another, so the modulus, and any slope per GPa, is rough.", "The remaining notes are on the crystal's structure and ground state.", "The gap in r²SCAN+rVV10 is typically 20 to 30% too narrow, by our tests."], "values": {"gap_slope_with_pressure_meV_per_GPa": -212, "gap_slope_with_log_volume_eV": 1.9, "least_direct_gap_slope_with_log_volume_eV": 2.36, "hydrostatic_bulk_modulus_GPa": 9.0}, "structure": {"cell": {"a": 9.782, "b": 6.649, "c": 12.36, "beta": 102.23}, "sites": [["Ag", "2a", 0.0096, -0.0092, 0.3781], ["Ag", "2a", 0.0511, 0.0185, 0.8836], ["C", "2a", 0.013, 0.0152, 0.1258], ["C", "2a", 0.0429, 0.0083, 0.6285], ["C", "2a", 0.1378, 0.543, 0.9105], ["C", "2a", 0.1615, 0.4717, 0.3329], ["C", "2a", 0.1748, 0.4457, 0.445], ["C", "2a", 0.1925, 0.0442, 0.6396], ["C", "2a", 0.2141, 0.6477, 0.8444], ["C", "2a", 0.2097, 0.4721, 0.0135], ["C", "2a", 0.2205, 0.9902, 0.2301], ["C", "2a", 0.2327, 0.9841, 0.1214], ["C", "2a", 0.2621, 0.1852, 0.7159], ["C", "2a", 0.2685, 0.942, 0.5725], ["C", "2a", 0.3563, 0.6834, 0.8811], ["C", "2a", 0.3511, 0.5107, 0.0507], ["C", "2a", 0.4024, 0.2287, 0.7219], ["C", "2a", 0.409, 0.9852, 0.5789], ["C", "2a", 0.4255, 0.6172, 0.9852], ["C", "2a", 0.476, 0.1305, 0.6526], ["N", "2a", 0.0244, 0.5118, 0.2871], ["N", "2a", 0.0454, 0.4695, 0.4689], ["N", "2a", 0.082, 0.01, 0.2323], ["N", "2a", 0.1019, 0.0004, 0.056], ["H", "2a", 0.1612, 0.7026, 0.7637], ["H", "2a", 0.155, 0.3825, 0.0642], ["H", "2a", 0.2049, 0.2647, 0.7689], ["H", "2a", 0.2177, 0.8254, 0.5166], ["H", "2a", 0.2384, 0.4582, 0.2825], ["H", "2a", 0.2657, 0.4117, 0.5086], ["H", "2a", 0.3, 0.9835, 0.3053], ["H", "2a", 0.3243, 0.9696, 0.0865], ["H", "2a", 0.4117, 0.7657, 0.8279], ["H", "2a", 0.4036, 0.4568, 0.1315], ["H", "2a", 0.4538, 0.3408, 0.7803], ["H", "2a", 0.4148, 0.6656, 0.343], ["H", "2a", 0.4667, 0.904, 0.5267], ["H", "2a", 0.4642, 0.1489, -0.0152]], "relaxed_in": "r²SCAN+rVV10", "starting_structure": "a measured one from the Crystallography Open Database"}, "ground_state": {"method": "r²SCAN+rVV10", "program": "dft", "energy_above_hull_meV_per_atom": 214, "band_gap_eV": 3.08, "magnetic_order": "none"}, "notes_on_the_results": {"notes": ["With 2% less and more volume (steps of 0.02 in ln V), and the shape and atoms relaxed, the pressure changes by +0.20 and −0.16 GPa, which is a bulk modulus of 9.0 GPa. Each 1% of volume changes a by 0.52%, b by 0.39% and c by 0.06%, and the angles too.", "The r²SCAN+rVV10 gap changes by −41 meV when squeezed and by +35 meV when stretched, so dE/d ln V is 1.90 eV and dE/dP is −211.9 meV per GPa.", "The least direct gap changes by −46 meV when squeezed and by +48 meV when stretched, so its dE/d ln V is 2.36 eV and its dE/dP is −263.2 meV per GPa.", "The remaining notes are on the crystal's structure and ground state.", "Its volume ends 9% smaller than in the measured structure from which it began. The calculation leaves out thermal and zero-point expansion."]}, "run_times": {"this_property": ["r²SCAN+rVV10 relaxation in a fixed cell, 9 runs (76 atoms, 48 k-points): from 38 s (1 step) to 3.3 min (9 steps) on 16 vCPUs, summing to 17 min.", "r²SCAN+rVV10 single point with band energies, 3 runs (76 atoms, 18 k-points): from 19 s (bands at 27 k-points) to 35 s (bands at 42 k-points) on 16 vCPUs (AMD EPYC), summing to 80 s.", "Together these used 4.9 vCPU-hours."]}}